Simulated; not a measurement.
{"formula": "Rb2PdI3F", "space_group": "Amm2", "property": "effective masses", "method": {"name": "r²SCAN+rVV10 without spin–orbit coupling or phonons, as the bare bands' conductivity masses, averaged over each edge's carriers at 300 K", "program": "The DFT code and BoltzTraP2 26.3.1"}, "notes": ["A carrier's mass is the harmonic mean over directions.", "The distance to the next band is the least at one k-point, among the states within 0.1 eV of the edge.", "Spin–orbit coupling on its heavy atoms can change the masses markedly.", "Coordinates of k are in the reciprocal axes of the conventional cell."], "caution": "Some of these results are doubtful; see the notes after them.", "values": {"electron_mass_mₑ": 0.48, "electron_masses_by_direction_mₑ": {"along b": 0.23, "along c": 0.62, "along a": 5.3}, "electron_density_of_states_mass_mₑ": 0.87, "effective_density_of_conduction_states_at_300_K_per_cm3": 2e+19, "conduction_bottom_at": "zone-boundary point k = (0, 0, 1)", "distance_to_the_next_conduction_band_eV": 3.5, "hole_mass_mₑ": 1.6, "hole_masses_by_direction_mₑ": {"along a": 0.66, "along b": 4.4, "along c": 12}, "hole_density_of_states_mass_mₑ": 3.0, "effective_density_of_valence_states_at_300_K_per_cm3": 1.3e+20, "valence_top_at": "zone-boundary point k = (0, 0, 1)", "distance_to_the_next_valence_band_eV": 0.14}, "structure": {"cell": {"a": 4.334, "b": 9.41, "c": 11.828}, "sites": [["Rb", "4d", 0, 0.1926, 0], ["Pd", "2b", 0.5, 0, 0.2361], ["I", "2b", 0.5, 0, 0.452], ["I", "4e", 0.5, 0.2198, 0.739], ["F", "2b", 0.5, 0, 0.0583]], "relaxed_in": "r²SCAN+rVV10", "starting_structure": "a calculated one from the Open Quantum Materials Database"}, "ground_state": {"method": "r²SCAN+rVV10", "program": "dft", "energy_above_hull_meV_per_atom": 50, "magnetic_order": "none"}, "notes_on_the_results": {"notes": ["HSE06 puts the valence top at zone-boundary point k = (0.5, 0, 0), so the holes' masses may differ from these.", "With spin–orbit coupling the valence top is at Γ, so the holes' masses may differ from these.", "The gap of these bands, 0.82 eV, is well under HSE06's with spin–orbit coupling, 1.48, so a light band's mass is probably too light.", "The remaining notes are on the crystal's structure and ground state.", "In our tests on compounds of Rh, Ir, Pd, Pt or Au with oxygen or a halogen, so narrow a gap in r²SCAN+rVV10 was typically 45 to 65% narrower than HSE06's, which may itself be too wide."], "on_the_method": {"known_error": "These bands' gap is far from HSE06's, which our tests don't cover, and a light band's mass can then be off by a factor of two or more."}}, "run_times": {"this_property": ["r²SCAN+rVV10 single point with band energies (7 atoms, 96 k-points, bands at 48 k-points): 29 s on 4 vCPUs (Intel Xeon).", "r²SCAN+rVV10 single point with band energies, 5 runs (7 atoms, 96 k-points): from 15 s (bands at 250 k-points) to 31 s (bands at 320 k-points) on 16 vCPUs (Intel Xeon), summing to 1.9 min.", "BoltzTraP2, band interpolation and Boltzmann transport (7 atoms, 4 bands, 755 irreducible k-points): 23 s on 4 vCPUs (Intel Xeon).", "Together these used 35 vCPU-minutes."]}}